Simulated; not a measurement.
{"formula": "Ti2MoSn", "space_group": "P4/mmm", "property": "Mössbauer parameters", "of": {"nucleus": "119Sn"}, "method": {"name": "r²SCAN", "program": "dft", "known_error": "In our tests its isomer shifts missed 27 measured ones by 0.12 mm/s on average, and its splittings were typically a quarter off, and too large for tin(II)."}, "notes": ["The parameters are for atoms at rest. Velocities are for the γ ray of 23.87 keV. The splitting has the sign of eQVzz, for the excited level's tabulated quadrupole moment Q of −132 mb (Stone, IAEA, INDC(NDS)-0833, 2021).", "The isomer shift is against CaSnO₃ or SnO₂, from the density at the nucleus by a straight line that is fitted to the measured shifts of 27 sites. How well it ranks similar crystals hasn't been tested.", "Spin–orbit coupling is left out, which can move the gradients at and beside Sn. In our tests it moved some heavy elements' by next to nothing, and Bi's in Bi₂Se₃ by over half."], "structure": {"cell": {"a": 4.403, "c": 3.52}, "sites": [["Ti", "2e", 0, 0.5, 0.5], ["Mo", "1a", 0, 0, 0], ["Sn", "1c", 0.5, 0.5, 0]], "relaxed_in": "r²SCAN", "starting_structure": "a calculated one from the Alexandria database"}, "values": {"sites": {"Sn": {"isomer_shift_mm_per_s": 1.49, "quadrupole_splitting_mm_per_s": -0.32, "Vzz_1e21_V_per_m2": 3.85, "asymmetry": 0, "Vzz_axis": "along c"}}}, "ground_state": {"method": "r²SCAN", "program": "dft", "energy_above_hull_meV_per_atom": 60, "magnetic_order": "none"}, "notes_on_the_results": {"notes": ["By Löwdin's projections, Sn's valence shell holds 1.29 s and 3.24 p electrons, of which the p orbital along the axis of Vzz holds 1.01 electrons, and the two across it 1.11 each on average. These counts move charge from anions to cations, so they compare only between sites with like neighbours, and to about 0.03 electron. In our tests an imbalance of under 0.2 electron followed the gradient poorly. In a few test crystals an s electron was worth about +3.6 mm/s of shift, and a p electron −0.4.", "The remaining notes are on the crystal's structure and ground state.", "The crystal lies 60 meV per atom above another structure of this formula, one built by analogy with a form of Ti₂NbSn, in space group Cmcm."]}, "run_times": {"this_property": ["r²SCAN single point with electric field gradients (4 atoms, 14,256 k-points): 10 s on 16 vCPUs (AMD EPYC).", "r²SCAN single point with electric field gradients (4 atoms, 5,408 k-points): 33 s on 4 vCPUs (Intel Xeon).", "r²SCAN single point (4 atoms, 3,146 k-points): 22 s on 4 vCPUs (Intel Xeon).", "Together these used 6.3 vCPU-minutes."]}}